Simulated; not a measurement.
{"formula": "Lu2ReC2", "space_group": "Pnma", "property": "optical response and colour of a metal", "method": {"name": "r²SCAN", "program": "dft", "known_error": "In our tests on 21 metals, its reflectance near 633 nm missed the measured one by 4 percentage points in the median, but by 19 to 28 in copper, TiN and AuAl₂, and in an earlier test by 38 in VN."}, "notes": ["The spectrum is that of independent particles, without local fields or spin–orbit coupling. The free electrons' damping isn't calculated, but taken as 0.1 eV. The transitions between bands are smeared by 0.1 eV, and their lifetimes, which would smooth peaks and dips, are left out.", "A reflectance is a flat surface's at normal incidence, and the colour is that of its mirror reflection in daylight. They and ε are means over polarisations. The film is free-standing and has that mean ε, and the sunlight is AM1.5G. The sphere is far smaller than the wavelength, and a value for a range is a mean over photon energy. The dip is the lowest clear local minimum from 390 to 750 nm, and its place is only rough.", "The lowest plasmon is taken as the first energy at which ε₁ rises through zero with an ε₂ under 2, or under 5 if that zero is sharp. The strongest peak of energy loss can lie far higher. Over 8 eV ε₁ often grazes zero, so the plasmon can be many eV wide, and another zero could have counted. Its energy hasn't been tested against measurement."], "values": {"unscreened_plasma_energy_of_free_electrons_eV": 2.85, "least_unscreened_plasma_energy_over_polarisations_eV": 2.48, "polarisation_of_plasmon_and_onset": "along b", "lowest_plasmon_eV": 17.89, "interband_onset_eV": null, "reflectance_percent": {"450 nm": 45, "550 nm": 43, "633 nm": 43, "650 nm": 43}, "permittivity_at_633_nm": {"ε1": 7.5, "ε2": 15}, "dip_in_reflectance": {"wavelength_nm": 490, "reflectance_percent": 41}, "interband_ε2": {"0.5 eV": 23, "0.75 eV": 17, "1 eV": 16, "1.25 eV": 14, "1.5 eV": 18, "2 eV": 15, "3 eV": 13, "5 eV": 6.8}, "colour_CIELAB": {"L*": 71, "a*": 2, "b*": -2, "C*": 3}, "sunlight_absorbed_by_an_opaque_piece_percent": 54, "daylight_through_a_10_nm_film_percent": 30, "width_of_hyperbolic_range_eV": 0.0, "absorption_of_a_small_sphere_in_water_um2_per_um3": {"400 to 700 nm": 14, "700 to 1350 nm": 6.4}, "mean_interband_ε2_from_800_to_2500_nm": 17}, "structure": {"cell": {"a": 6.439, "b": 4.959, "c": 9.621}, "sites": [["Lu", "4c", 0.0371, 0.25, 0.2172], ["Lu", "4c", 0.1754, 0.25, 0.5582], ["Re", "4c", 0.2141, 0.25, 0.8707], ["C", "4c", 0.3282, 0.25, 0.055], ["C", "4c", 0.4456, 0.25, 0.7411]], "relaxed_in": "r²SCAN", "starting_structure": "a calculated one from the Materials Project"}, "ground_state": {"method": "r²SCAN", "program": "dft", "energy_above_hull_meV_per_atom": 0, "magnetic_order": "none"}, "notes_on_the_results": {"notes": ["The free electrons' plasma energy is 2.85 eV (2.8 along a, 3.2 along b and 2.5 along c). The plasmon is given for light polarised along b, where the crystal conducts best. That polarisation's ε₁ first rises through zero at 1.38 eV, but with an ε₂ of 8.7 that is too damped to count as a plasmon. The lowest zero that is sharp, or has little loss, is the plasmon at 17.89 eV.", "Up to 8 eV, the mean ε₂ of the transitions between bands has a local peak of 18 at 1.6 eV. For light polarised along b, the ε₂ of the transitions between bands is already over 1 at 0.3 eV, the lowest energy that is looked at, so no onset is given. A clear window, in which it stays under 1 just above the plasmon, is looked for only where the plasmon lies under 5 eV.", "At 633 nm, depending on the polarisation, it reflects 46% along a, 38% along b and 46% along c, a contrast of 8 points.", "The absorption of a small sphere of it in water has no strong, clear peak between 0.5 and 5 eV, but rises to 47 μm² per μm³ by 5 eV. The sphere's plasmon needs ε₁ near −3.5 and a small ε₂.", "From 6.91 eV to 8 eV, the highest that is looked at, ε₁ is negative for one polarisation and positive for another, and that is the widest of several such stretches. But to count as hyperbolic it has to be larger in size than ε₂ in both, and no such range is 0.05 eV wide. Within that stretch it comes nearest at 7.80 eV, where ε is −0.06 + 5.7i along a, 1.4 + 4.9i along b and −0.47 + 5.2i along c."]}, "run_times": {"this_property": ["r²SCAN single point with independent-particle optics (20 atoms, 210 k-points, 105-point k-mesh for the optics, 301 bands, k·p interpolation between the k-points): 2.2 min on 16 vCPUs (Intel Xeon)."]}}